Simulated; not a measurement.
{"material": "amorphous Ga₂O₃", "defect": "Nb in place of Ga", "method": "These results are calculated by density functional theory, in the hybrid HSE06 unless a key names another functional. The film is modelled by 6 periodic cells, with no surface, which were chosen from 8 for a low energy and a wide gap. First the learned potential PET-MAD-S 1.6 quenched them from the melt at about 50 K/ps, with springs to keep hot anions from pairing. r²SCAN then aged each by keeping whichever of over 100 local disturbances lowered it, and r²SCAN+rVV10 relaxed it to zero stress. Plain r²SCAN then relaxed its atoms once more. Each site is a random Ga atom of a cell. The film only relaxes about the defect, and isn't melted or annealed with it, so an impurity that was there during growth may be bonded otherwise. Our plane-wave PAW DFT code relaxed each charge at fixed volume and spin, first in r²SCAN (500 eV) from distorted starts and from the neighbouring charges' structures, and then in HSE06 (450 eV) from the best of those, at the k-point (¼, ¼, ¼), with Γ too for the band edges. Spin–orbit coupling and zero-point motion are left out. Charged cells have Kumagai and Oba's correction, and vertical levels that of Gake et al., both in our own code, with the film's dielectric constants from perturbation theory in r²SCAN, at Γ in one to three of its cells.", "known_error": "In our tests, mostly on vacancies, H and main-group guests in oxides and nitrides, a site's thermodynamic level in HSE06 moved by 0.05 eV in VASP at the same structures (root mean square), by 0.2 in a cell four times as large, and by 0.2 with 60% more starts, which moved a mean of six sites by 0.1. Most hardly moved, and a few by 1 eV or more. Those starts moved HSE06's vertical levels by 0.4 eV, and formation energies in both HSE06 and r²SCAN by 0.2, apart from two sites in Si₃N₄. Where we compared them, HSE06's gaps of such cells lay from about 1.5 eV under measured ones (SiO₂ and AlN) to about 1 over (Nb₂O₅), so whether a level near an edge is in a real film's gap isn't settled.", "check_against_measurements": "In HSE06, eleven vertical levels in amorphous oxides were 0.9 eV from measured absorption, photoemission and detrapping energies (root mean square), which misses our bar of 0.6, though an absorption also has the attraction that these leave out. The error in a change was 1.2 eV, against 2.1 for predicting none. HSE06's thermodynamic levels in two silicate glasses failed against redox potentials in melts: under 80% of pairs were in order, and changes were worse than predicting none. A melt compensates each charge and these cells don't, and the errors follow the defect's charge, by about 1 eV for each unit.", "definitions": "A level is the Fermi level at which two relaxed charges are equal in energy, whatever barrier lies between them. A vertical level keeps the atoms of its first charge, and has no attraction between electron and hole. Each method's edges are its own highest filled and lowest empty levels of the same cell with nothing added. They can be tail states, and they and the film's own traps can lie on the miscoordinated atoms that a fast quench leaves. U is the level at which a charge gains an electron less that at which it loses one. It is given only at sites where every carrier is on or beside the defect, and the spin on the Nb changes in both steps with no bond between anions made or broken, so its mean needn't be the difference of the mean levels. A carrier counts as spread if under about half of it lies in a sphere of 15 atoms' volume. So small a cell can't hold a shallow, hydrogen-like state. A state with no unpaired electron is spin-restricted. Each method has its own state of each charge, which is the lowest that it found, except that one with a spread carrier has to be 0.7 eV lower to count, and one with a carrier trapped elsewhere 0.5 eV. Charges that weren't tried can be lower, as the film itself can trap further carriers. A bond is any contact within 0.45 Å of the covalent radii's sum that no third atom bridges at over 80°. Formation energies have the Fermi level at the method's own valence edge, and exchange atoms with bcc Nb and α-Ga. They leave out what the glass itself gained, where undoing the defect shows a gain. If the Nb held all the change, its formal valence would be the charge plus 3. An atom's spin or share is that in its Voronoi cell.", "charges_tried": ["+2", "+1", "0", "−1"], "site": "1 of 6", "place_angstrom": [2.93, 4.66, 9.01], "bonds_of_the_Ga_that_was_there_in_r2scan": "O at 1.83, O at 1.85, O at 1.88, O at 1.90 Å", "the_host_cells_atoms_by_number_of_bonds_in_r2scan": {"Ga": {"4": 16, "5": 20, "6": 6}, "O": {"2": 1, "3": 50, "4": 12}}, "structure_before_relaxing_made_from_the_r2scan_host": {"lattice_angstrom": [[11.111, 0.098, 0.059], [0.102, 10.433, 0.263], [0.052, 0.265, 10.515]], "positions_angstrom": {"Ga1": [1.2, 8.9, 10.68], "Ga2": [6.72, 6.31, 1.29], "Ga3": [4.69, 10.46, 4.02], "Ga4": [2.4, 1.36, 5.32], "Ga5": [0.75, 6.71, 3.29], "Ga6": [3.93, 7.1, 3.35], "Ga7": [7.64, 6.76, 4.57], "Ga8": [7.87, 10.58, 6.47], "Ga9": [4.87, 10.24, 7.3], "Ga10": [8.64, 5.41, 9.49], "Ga11": [9.61, 8.95, 4.11], "Ga12": [8.02, 1.93, 9.23], "Ga13": [0.39, 2.63, 6.72], "Ga14": [7.77, 4.08, 3.4], "Ga15": [0.97, 6.97, 7.98], "Ga16": [3.79, 9.96, 0.9], "Ga17": [10.51, 0.43, 1.22], "Ga18": [8.23, 3.24, 6.55], "Ga19": [3.12, 8.26, 6.11], "Ga20": [4.16, 3.68, 3.56], "Ga21": [2.59, 4.76, 1.36], "Ga22": [6.22, 7.37, 7.66], "Ga23": [4.3, 7.14, -0.04], "Ga24": [0.08, 9.61, 6.34], "Ga25": [8.02, 1.29, 3.11], "Ga26": [6.53, 9.09, 2.54], "Ga27": [5.93, 2.19, 5.08], "Ga28": [11.17, 5.56, 0.23], "Ga29": [2.01, 1.66, 2.13], "Ga30": [10.14, 5.52, 5.84], "Ga31": [9.03, 7.78, 7.33], "Ga32": [10.0, 10.26, 9.36], "Ga33": [2.04, 0.91, 8.44], "Ga34": [4.84, 1.81, 9.4], "Ga35": [6.63, 9.51, 9.96], "Ga36": [2.34, 5.07, 5.67], "Ga37": [6.11, 4.3, 9.17], "Ga38": [0.19, 2.93, 9.98], "Ga39": [1.76, 9.59, 3.54], "Ga40": [5.45, 4.99, 6.27], "Ga41": [9.3, 7.79, 1.32], "O42": [0.67, 5.65, 4.84], "O43": [8.42, 4.74, 5.06], "O44": [9.87, 1.63, 9.94], "O45": [1.35, 1.06, 3.73], "O46": [4.57, 8.45, 7.22], "O47": [9.44, 6.3, 0.33], "O48": [6.98, 5.29, 10.53], "O49": [6.32, 3.35, 6.48], "O50": [10.19, 9.11, 7.94], "O51": [9.38, 10.47, 2.79], "O52": [3.31, 0.21, 2.27], "O53": [7.96, 6.62, 8.27], "O54": [5.05, 6.97, 1.65], "O55": [0.92, 10.22, 9.39], "O56": [5.86, 0.36, 5.68], "O57": [6.41, 2.52, 10.02], "O58": [6.35, 0.44, 2.95], "O59": [6.27, 6.57, 5.77], "O60": [1.62, 4.32, 10.32], "O61": [8.36, 1.51, 7.41], "O62": [7.78, 8.47, 3.81], "O63": [10.22, 7.58, 2.89], "O64": [8.16, 10.44, 9.82], "O65": [10.25, 4.5, 9.85], "O66": [0.38, 8.89, 4.62], "O67": [3.64, 5.74, 10.38], "O68": [8.52, 2.85, 2.34], "O69": [0.92, 5.52, 1.83], "O70": [4.03, 4.3, 5.38], "O71": [4.33, 3.49, 8.84], "O72": [3.28, 6.74, 5.17], "O73": [3.1, 8.75, 10.64], "O74": [2.18, 5.53, 7.55], "O75": [7.44, 8.9, 7.27], "O76": [5.54, 0.32, 8.58], "O77": [3.28, 0.93, 7.07], "O78": [2.23, 7.81, 2.95], "O79": [1.09, 9.78, 1.73], "O80": [7.93, 3.86, 8.5], "O81": [5.6, 9.77, 0.94], "O82": [10.49, 6.39, 7.51], "O83": [9.42, 10.05, 5.62], "O84": [0.97, 7.19, 9.83], "O85": [3.13, 3.08, 2.04], "O86": [3.21, 1.14, 9.99], "O87": [0.48, 1.89, 1.13], "O88": [9.24, 7.21, 5.5], "O89": [3.11, 9.82, 5.07], "O90": [5.81, 7.92, 9.49], "O91": [5.99, 3.47, 3.66], "O92": [4.11, 1.82, 4.41], "O93": [7.49, 8.07, 1.14], "O94": [7.46, 5.83, 2.9], "O95": [3.5, 5.32, 2.93], "O96": [1.15, 2.55, 8.43], "O97": [0.75, 0.82, 6.42], "O98": [10.28, 9.09, 0.47], "O99": [5.37, 5.64, 8.01], "O100": [1.76, 3.19, 5.65], "O101": [7.83, 1.84, 4.92], "O102": [1.56, 8.43, 7.06], "O103": [5.03, 8.63, 3.61], "O104": [10.06, 3.75, 6.6], "Nb105": [2.93, 4.66, 9.01]}}, "gap_in_hse06_ev": 3.86, "gap_in_r2scan_ev": 2.68, "levels": [{"charges": "+2/+1", "above_valence_edge_in_hse06_ev": 2.98, "below_conduction_edge_in_hse06_ev": 0.89, "above_valence_edge_in_r2scan_ev": 2.23}, {"charges": "+1/0", "above_valence_edge_in_hse06_ev": 3.47, "below_conduction_edge_in_hse06_ev": 0.39, "above_valence_edge_in_r2scan_ev": 2.5}, {"charges": "0/−1", "above_valence_edge_in_hse06_ev": 4.42, "below_conduction_edge_in_hse06_ev": -0.55, "above_valence_edge_in_r2scan_ev": 3.66, "notes_on_hse06": ["Here it lies above the conduction edge, so charge −1 is at best metastable."]}], "vertical_levels": [{"from_charge": "+1", "to_charge": "+2", "above_valence_edge_in_hse06_ev": 1.54, "below_conduction_edge_in_hse06_ev": 2.33}, {"from_charge": "0", "to_charge": "+1", "above_valence_edge_in_hse06_ev": 1.32, "below_conduction_edge_in_hse06_ev": 2.55}, {"from_charge": "−1", "to_charge": "0", "above_valence_edge_in_hse06_ev": 3.44, "below_conduction_edge_in_hse06_ev": 0.42}], "u_by_charge_in_hse06_ev": {"+1": 0.5, "0": 0.94}, "states_in_hse06": [{"charge": "+2", "unpaired_electrons": 0, "lowest_of_the_charges_tried_at_fermi_levels": "below 2.98 eV", "formation_energy_in_r2scan_ev": -5.09, "correction_included_in_hse06_ev": 0.87, "bonds_of_the_added_Nb": "O at 1.79, O at 1.88, O at 1.89, O at 1.96, O at 2.27 Å", "unpaired_electrons_tried_in_either_method": [0], "starts": {"HSE06": 1, "r²SCAN": 7}, "largest_force_ev_per_angstrom": 0.042, "relaxed_positions_of_atoms_that_moved_over_0.15_angstrom": {"Ga10": [8.78, 5.47, 9.46], "Ga15": [0.84, 7.11, 7.99], "Ga37": [6.38, 4.37, 9.19], "O47": [9.51, 6.42, 0.23], "O48": [7.13, 5.33, 10.57], "O57": [6.31, 2.61, 9.84], "O59": [6.26, 6.51, 5.92], "O60": [1.82, 4.34, 10.24], "O65": [10.38, 4.56, 9.91], "O71": [3.89, 3.18, 8.5], "O80": [8.09, 3.87, 8.54], "O99": [5.14, 5.37, 8.18], "Nb105": [3.08, 4.72, 8.89]}}, {"charge": "+1", "unpaired_electrons": 1, "carriers": "on or beside the defect", "lowest_of_the_charges_tried_at_fermi_levels": "above 2.98 eV and below 3.47 eV", "formation_energy_in_r2scan_ev": -2.85, "correction_included_in_hse06_ev": 0.28, "bonds_of_the_added_Nb": "O at 1.92, O at 1.93, O at 1.94, O at 2.03, O at 2.33 Å", "atoms_with_most_spin": [{"atom": "Nb105", "spin": 0.8}], "unpaired_electrons_tried_in_either_method": [1], "starts": {"HSE06": 1, "r²SCAN": 9}, "largest_force_ev_per_angstrom": 0.004, "relaxed_positions_of_atoms_that_moved_over_0.15_angstrom": {"Ga15": [0.85, 7.08, 7.96], "Ga34": [4.96, 1.72, 9.52], "O71": [4.45, 3.41, 8.97], "O99": [5.2, 5.56, 8.06], "Nb105": [3.15, 4.85, 8.9]}}, {"charge": "0", "unpaired_electrons": 0, "carriers": "on or beside the defect", "lowest_of_the_charges_tried_at_fermi_levels": "above 3.47 eV", "formation_energy_in_r2scan_ev": -0.35, "bonds_of_the_added_Nb": "O at 1.87, O at 1.90, O at 1.95, O at 2.01, O at 2.20, Ga at 2.79 Å", "other_minima": [{"uncorrected_energy_over_this_in_hse06_ev": 0.58, "unpaired_electrons": 2}], "unpaired_electrons_tried_in_either_method": [0, 2], "starts": {"HSE06": 2, "r²SCAN": 13}, "largest_force_ev_per_angstrom": 0.033, "relaxed_positions_of_atoms_that_moved_over_0.15_angstrom": {"Ga2": [6.48, 6.45, 1.33], "Ga6": [3.89, 7.13, 3.18], "Ga10": [8.75, 5.41, 9.64], "Ga14": [7.66, 4.16, 3.28], "Ga18": [8.36, 3.08, 6.2], "Ga21": [2.81, 4.65, 1.4], "Ga23": [4.04, 7.07, -0.43], "Ga28": [11.35, 5.63, 0.27], "Ga34": [4.73, 1.87, 9.1], "Ga37": [6.23, 4.31, 9.69], "Ga38": [0.01, 2.82, 9.93], "Ga40": [5.54, 4.81, 6.44], "O43": [8.5, 4.62, 4.91], "O47": [9.59, 6.27, 0.41], "O48": [7.18, 5.39, 10.82], "O49": [6.48, 3.25, 6.46], "O54": [4.77, 7.02, 1.38], "O57": [6.24, 2.44, 9.94], "O59": [6.33, 6.43, 5.99], "O60": [1.98, 4.69, 10.24], "O65": [10.48, 4.58, 9.84], "O67": [4.46, 4.54, 10.58], "O68": [8.41, 2.91, 2.23], "O69": [1.08, 5.47, 1.85], "O71": [4.03, 3.3, 8.19], "O72": [3.21, 6.74, 5.03], "O73": [3.07, 8.91, 10.51], "O74": [2.28, 5.66, 7.51], "O80": [7.98, 3.85, 8.88], "O85": [3.01, 3.04, 2.27], "O94": [7.12, 5.91, 3.03], "O95": [3.72, 5.29, 2.89], "O99": [5.38, 5.43, 8.22], "Nb105": [3.39, 4.88, 8.98]}}, {"charge": "−1", "unpaired_electrons": 1, "carriers": "on or beside the defect", "formation_energy_in_r2scan_ev": 3.32, "correction_included_in_hse06_ev": 0.07, "bonds_of_the_added_Nb": "O at 1.89, O at 1.99, O at 2.02, O at 2.12, O at 2.23, Ga at 2.82 Å", "atoms_with_most_spin": [{"atom": "Nb105", "spin": 0.78}], "other_minima": [{"uncorrected_energy_over_this_in_hse06_ev": 0.86, "unpaired_electrons": 3, "carriers": "some away from the defect"}], "unpaired_electrons_tried_in_either_method": [1, 3], "starts": {"HSE06": 2, "r²SCAN": 16}, "largest_force_ev_per_angstrom": 0.051, "relaxed_positions_of_atoms_that_moved_over_0.15_angstrom": {"Ga2": [6.49, 6.46, 1.35], "Ga6": [3.89, 7.13, 3.18], "Ga7": [7.5, 6.86, 4.65], "Ga10": [8.77, 5.41, 9.66], "Ga14": [7.66, 4.17, 3.29], "Ga18": [8.38, 3.07, 6.2], "Ga21": [2.88, 4.62, 1.35], "Ga22": [6.3, 7.29, 7.78], "Ga23": [4.02, 7.05, -0.42], "Ga28": [11.41, 5.6, 0.25], "Ga34": [4.77, 1.87, 9.13], "Ga37": [6.22, 4.31, 9.76], "Ga38": [0.06, 2.84, 9.93], "Ga40": [5.53, 4.8, 6.47], "O43": [8.53, 4.59, 4.91], "O47": [9.63, 6.26, 0.42], "O48": [7.21, 5.39, 10.86], "O49": [6.49, 3.25, 6.46], "O53": [8.05, 6.6, 8.42], "O54": [4.79, 7.06, 1.4], "O57": [6.27, 2.42, 9.97], "O59": [6.33, 6.42, 6.0], "O60": [1.95, 4.69, 10.25], "O65": [10.48, 4.57, 9.82], "O67": [4.5, 4.48, 10.63], "O68": [8.4, 2.92, 2.25], "O69": [1.1, 5.47, 1.86], "O71": [4.08, 3.24, 8.14], "O72": [3.21, 6.75, 5.01], "O73": [3.08, 8.91, 10.52], "O77": [3.21, 0.75, 7.03], "O80": [7.97, 3.86, 8.9], "O85": [2.99, 3.04, 2.32], "O94": [7.12, 5.92, 3.05], "O95": [3.75, 5.29, 2.87], "O99": [5.46, 5.43, 8.24], "Nb105": [3.44, 4.82, 8.95]}}]}